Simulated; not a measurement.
{"formula": "SrCo3P2", "space_group": "C2/m", "property": "orbital make-up of the electronic states", "method": {"name": "r²SCAN, with Löwdin's projections of the states", "program": "our DFT code", "known_error": "In our tests on 61 crystals, our DFT code and VASP agreed within 0.05 eV on a centre and 1 point on a share nine times in ten, but another choice of orbitals often changes a share by 10 to 60% of itself, and typically moves a centre by 0.1 eV, or by 0.3 for an early metal's d and 0.7 for a metal's p."}, "notes": ["Our DFT code projects the states on free atoms' orbitals, made orthogonal by Löwdin's method, and our own script averages over energy, so counts and shares are approximate.", "A shell's centre is the mean energy of the middle 80% of its filled states, over all its element's atoms, and its marks are the means around their 10% and 90% points. Its count includes its share of the bonds, so a formally empty shell has one too.", "Energies are from the Fermi level, and states are counted down to −12 eV, or −17 for P 3p. A shell may have gaps between its marks, so its centre is a mean and needn't be a level. Weight in a distant band can pull a mark far out, and the centre too.", "Densities of states are of both spins, and are converged to about 5%, except beside narrow peaks and in dips. Those at the Fermi level are averaged over about 0.1 eV, so beside a steep edge they take in its tail.", "The rest of the states lies in shells that aren't named, such as most elements' outer s, or in no orbital, as between the atoms. Most metals' empty p shells aren't projected on, so their neighbours' counts and shares take in part of that weight.", "The empty d shell of Sr is projected on for the shares, and not for the counts.", "The d shell of Sr is wide enough to take in part of the neighbours' states, so its weight at the Fermi level can be too high.", "The remaining notes are on the crystal's structure and ground state.", "r²SCAN puts the magnetic metals Cr, Fe and Co too low in energy beside many of their compounds, so one that has been made can seem unstable, most of all where that element is among its competing phases.", "r²SCAN can give a metal moments that are too large, or that the real one lacks, and can choose the wrong order."], "caution": "The crystal's structure or ground state is in some doubt; see the notes after the results.", "values": {"filled_shells": {"Co 3d": {"electrons_per_atom": 8.0, "centre_eV": -2.0, "lower_mark_eV": -4.4, "upper_mark_eV": -0.6}, "P 3p": {"electrons_per_atom": 4.0, "centre_eV": -4.59, "lower_mark_eV": -6.7, "upper_mark_eV": -1.7}}, "states_at_the_fermi_level_per_eV_per_atom": 0.37, "mean_states_per_eV_per_atom_in_ranges_from_the_fermi_level": {"−1.5 to 0 eV": 1.2, "−0.3 to 0 eV": 0.5, "0 to 0.3 eV": 0.42, "0 to 1.5 eV": 0.55}, "shares_at_the_fermi_level_percent": {"Co 3d": 71, "P 3p": 14, "Sr 4d": 8, "the rest": 7}, "states_at_the_fermi_level_per_eV_per_atom_of_its_element": {"Sr 4d": 0.17, "Co 3d": 0.52, "P 3p": 0.15}}, "structure": {"cell": {"a": 15.581, "b": 3.682, "c": 9.369, "beta": 100.78}, "sites": [["Sr", "2a", 0, 0, 0], ["Sr", "4i", 0.1462, 0, 0.715], ["Co", "2d", 0, 0.5, 0.5], ["Co", "4i", 0.064, 0, 0.3595], ["Co", "4i", 0.2218, 0, 0.4031], ["Co", "4i", 0.3005, 0, 0.0026], ["Co", "4i", 0.3605, 0, 0.7708], ["P", "4i", 0.1995, 0, 0.1502], ["P", "4i", 0.3536, 0, 0.5371], ["P", "4i", 0.5011, 0, 0.2582]], "relaxed_in": "r²SCAN", "starting_structure": "a guess, made by putting other elements into a known structure and scaling its cell"}, "ground_state": {"method": "r²SCAN", "program": "our DFT code", "energy_above_hull_meV_per_atom": 127, "magnetic_order": "ferrimagnetic"}, "notes_on_the_results": {"notes": ["Within 1.5 eV of the Fermi level the density of states, per eV and atom and averaged over about 0.1 eV, is highest (1.68) at −1.15 eV. It stays above half of that from −2.88 to −0.38 eV, which reaches beyond those 1.5 eV. Within 1.5 eV of the Fermi level it is lowest (0.33) at the upper end of that range.", "The remaining notes are on the crystal's structure and ground state.", "The crystal's relaxation moved far from the starting structure."]}, "run_times": {"this_property": ["Our DFT code, r²SCAN single point with density of states, 2 runs (18 atoms, 400 k-points, 2,268-point k-mesh for the density of states, spin-polarised): 10 to 13 min each on 16 vCPUs (Intel Xeon).", "Of these, the runs added for the analysis of the shells (methods run: r²SCAN) used 2.7 vCPU-hours.", "Of these, the runs added for the analysis of the Fermi level (methods run: r²SCAN) used 3.3 vCPU-hours.", "A calculation may also rest on runs that weren't added for it."]}}